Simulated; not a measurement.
{"formula": "CsK2AgO2", "space_group": "I4/mmm", "property": "spin–orbit splittings at the band edges", "method": {"name": "r²SCAN with spin–orbit coupling", "program": "dft", "known_error": "In our tests on 11 semiconductors with no atom heavier than tellurium, r²SCAN's split-off energies were typically 5% under the measured ones (in Carrier and Wei, arXiv:cond-mat/0403409), while its gaps are usually too narrow, and its spin splittings have had only one test against measurement (Sakano et al., arXiv:1205.3005)."}, "notes": ["The bands, and so the gap, were made self-consistent with spin–orbit coupling, with no atom moved.", "The crystal has an inversion, which with time reversal keeps every level twofold, so no band's spins are split.", "Coordinates of k are in the reciprocal axes of the conventional cell.", "The remaining notes are on the crystal's structure and ground state.", "r²SCAN+rVV10 puts Cu's and Ag's filled d levels too high, so such a compound's gap is typically 0.8 to 1.5 eV too narrow, and can close."], "caution": "The crystal's structure or ground state is in some doubt; see the notes after the results.", "values": {"r²SCAN_gap_without_the_coupling_eV": 1.93, "r²SCAN_gap_with_the_coupling_eV": 1.9, "valence_top_at": "zone-boundary point k = (0, 0, 1)", "conduction_bottom_at": "near k = (0.48, 0, 0)", "valence_spin_splitting_meV": 0, "valence_spin_splitting_coefficient_α_eV_Å": 0, "conduction_spin_splitting_meV": 0, "conduction_spin_splitting_coefficient_α_eV_Å": 0}, "structure": {"cell": {"a": 5.315, "c": 9.835}, "sites": [["Cs", "2a", 0, 0, 0], ["K", "4d", 0, 0.5, 0.25], ["Ag", "2b", 0, 0, 0.5], ["O", "4e", 0, 0, 0.2965]], "relaxed_in": "r²SCAN+rVV10", "starting_structure": "a calculated one, made by putting other elements into a structure from the Materials Project or the Crystallography Open Database and relaxing it with the learned potential PET-OMat"}, "ground_state": {"method": "r²SCAN+rVV10", "program": "dft", "energy_above_hull_meV_per_atom": 15, "magnetic_order": "none"}, "notes_on_the_results": {"notes": ["Without the coupling, neither edge is a threefold level that lies clear of the other bands, so no split-off energy is given.", "The remaining notes are on the crystal's structure and ground state.", "The crystal's relaxation began in space group I4mm with 6 atoms in the primitive cell, and ended within 0.03 Å of the higher symmetry of space group I4/mmm.", "The crystal lies 15 meV per atom above another structure of this formula, one built by analogy with a form of CsK₂AuO₂, in space group Pnma."]}, "run_times": {"this_property": ["r²SCAN single point, 2 runs (6 atoms): 3 s (75 k-points) and 5 s (245 k-points) on 4 vCPUs (AMD EPYC).", "r²SCAN single point with band energies, 2 runs (6 atoms, 75 k-points): 5 s (bands at 25 k-points) and 7 s (bands at 63 k-points) on 4 vCPUs (AMD EPYC).", "r²SCAN+SOC single point with band energies (6 atoms, 75 k-points, with a search for the band edges over many further k-points): 10 s on 16 vCPUs (AMD EPYC).", "Together these used 4.0 vCPU-minutes."]}}